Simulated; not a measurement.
{"formula": "Pb3SnTe4", "space_group": "P4/mmm", "property": "surface energy and band edges", "of": {"face": "(1 1 0)", "termination": "Pb3SnTe4, with Pb3SnTe4 at 3.23 Å beneath it as cut"}, "method": {"name": "r²SCAN+rVV10 on a slab, with HSE06 for the band edges that are marked so", "program": "dft", "known_error": "In our tests on ten faces, ionisation energies were on average 0.4 eV off in HSE06 and 0.8 in r²SCAN, and up to 1.1 and 1.7 too low (MgO), and seven faces' affinities 0.3 and 0.4 eV off on average, and up to 0.9 and 1.2; the surface energy is untested."}, "notes": ["The cut breaks 7.2 Pb–Te (3.23 Å) and 2.4 Sn–Te (3.23 Å) bonds per nm², for the two new faces together.", "The slab is bare and stoichiometric. A learned potential (PET-OMat) chose its cut and starting positions, from which r²SCAN+rVV10 relaxed it, with its middle held. A reconstruction may have been missed.", "The remaining notes are on the crystal's structure and ground state.", "Without spin–orbit coupling, the gap in r²SCAN+rVV10 of a compound of Pb, Bi or Po can be far wider than the real one, as it is in PbTe and Bi₂Te₃.", "With spin–orbit coupling a gap in r²SCAN+rVV10 is usually too narrow, so it needn't be nearer the real one than the gap without."], "caution": "Some of these results are doubtful; see the notes after them.", "structure": {"cell": {"a": 4.563, "c": 12.904}, "sites": [["Pb", "1a", 0, 0, 0], ["Pb", "2h", 0.5, 0.5, 0.2508], ["Sn", "1b", 0, 0, 0.5], ["Te", "1c", 0.5, 0.5, 0], ["Te", "1d", 0.5, 0.5, 0.5], ["Te", "2g", 0, 0, 0.2534]], "relaxed_in": "r²SCAN+rVV10", "starting_structure": "a calculated one from the Materials Project", "slab": {"atoms": 48, "thickness_A": 19.4, "surface_cell": {"a": 6.45, "b": 12.9, "gamma": 90.0}}}, "values": {"surface_energy_J_per_m2": 0.34, "ionisation_energy_eV": 4.18, "electron_affinity_eV": 3.67, "ionisation_energy_hse06_eV": 4.26, "electron_affinity_hse06_eV": 3.62, "gap_at_face_eV": 0.51, "tensile_surface_stress_averaged_over_directions_N_per_m": 0.0, "outer_atoms_move_out_from_slab_middle_A": {"Pb": -0.14, "Te": {"least": -0.1, "greatest": 0.04}, "Sn": -0.24}}, "ground_state": {"method": "r²SCAN+rVV10", "program": "dft", "energy_above_hull_meV_per_atom": 5, "magnetic_order": "none"}, "notes_on_the_results": {"notes": ["The values leave out spin–orbit coupling, which takes the crystal's gap from 0.51 to 0.00 eV, and can move both band edges. If it inverts the bands, the real face may have states that cross the gap."]}, "run_times": {"this_property": ["The learned potential PET-OMat, first guess at the structure, which DFT may not use (8 atoms): 9 s on 4 vCPUs (Intel Xeon).", "The learned potential PET-OMat, screening and relaxations of candidate slabs, 3 runs (at most 128 atoms): from 29 s (1 face) to 3.4 min (14 faces) on 16 vCPUs, summing to 5.0 min.", "r²SCAN+rVV10 relaxation in a fixed cell, 2 runs (8 k-points, cell with vacuum): 4 s (32 atoms, 4 steps) and 5 s (48 atoms, 6 steps) on one H100 GPU.", "r²SCAN+rVV10 relaxation in a fixed cell, 5 runs (cell with vacuum): from 9 s (8 atoms, 25 k-points, 4 steps) to 66 s (16 atoms, 15 k-points, 7 steps) on 4 vCPUs, summing to 2.5 min.", "r²SCAN+rVV10 relaxation in a fixed cell, 6 runs (cell with vacuum): from 49 s (32 atoms, 8 k-points, 6 steps) to 2.7 min (96 atoms, 4 k-points, 5 steps) on 16 vCPUs (AMD EPYC), summing to 9.1 min.", "r²SCAN+rVV10 single point, 15 runs: from 6 s (8 atoms, 147 k-points) to 48 s (16 atoms, 110 k-points) on 4 vCPUs, summing to 6.0 min.", "r²SCAN+rVV10 single point, 4 runs (cell with vacuum): from 3 s (16 atoms, 49 k-points) to 5 s (48 atoms, 15 k-points) on one H100 GPU, summing to 17 s.", "r²SCAN+rVV10 single point, 9 runs (cell with vacuum): from 19 s (32 atoms, 6 k-points) to 2.6 min (96 atoms, 10 k-points) on 16 vCPUs (AMD EPYC), summing to 9.0 min.", "r²SCAN+rVV10 single point with band energies, 6 runs (cell with vacuum): from 13 s (16 atoms, 49 k-points, bands at 17 k-points) to 4.3 min (96 atoms, 10 k-points, bands at 10 k-points) on 16 vCPUs (AMD EPYC), summing to 12 min.", "r²SCAN+rVV10 single point with band energies, 2 runs (8 atoms, bands at 1 k-point): 6 s (147 k-points) and 7 s (72 k-points) on 4 vCPUs (Intel Xeon 6975P-C).", "HSE06 single point with band energies (8 atoms, 72 k-points, bands at 1 k-point): 33 s on 16 vCPUs (Intel Xeon).", "HSE06 single point, 5 runs (cell with vacuum): from 28 s (8 atoms, 16 k-points) to 43 min (32 atoms, 6 k-points) on 16 vCPUs (AMD EPYC), summing to 1.7 h.", "HSE06 single point (64 atoms, 3 k-points, cell with vacuum): 2.0 h on 32 vCPUs (Intel Xeon).", "Together these used 99 vCPU-hours and 26 s of an H100.", "These runs were for 7 cuts of its faces together."]}}